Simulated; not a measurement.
{"material": "amorphous B₅₄Si₃₁Ti₁₅ oxide", "nominal_atomic_percent": {"B": 19.78, "O": 63.37, "Si": 11.36, "Ti": 5.49}, "how_its_cells_were_made": "The learned potential PET-MAD-S 1.6 cooled 6 melts of about 101 atoms (starting temperature 4000 to 4400 K) at 110 to 120 K/ps, with its pressure corrected to DFT's, to 45% of their starting temperature, and then to 300 K in a few ps. VASP, in r²SCAN+rVV10 without spin, then relaxed each glass's atoms and volume at 0 K. Springs kept the hot anions from pairing. So fast a quench leaves more disorder than a real glass has, and the composition may really crystallise or unmix.", "cell": "Number 3 of 6. One cell's values scatter about the glass's.", "atoms_in_the_cell": {"B": 20, "O": 64, "Si": 11, "Ti": 6}, "structure": {"method": "A learned potential's quench, last relaxed in r²SCAN+rVV10 by our DFT code.", "cubic_cell_side_angstrom": 10.905, "positions_angstrom": {"B": [[6.5, 3.99, 2.33], [5.48, 9.23, 5.56], [7.44, 9.28, 8.3], [3.14, 4.35, 4.16], [8.78, 6.83, 4.59], [4.49, 1.69, 0.41], [1.93, 0.06, 2.84], [0.41, 2.84, 6.4], [4.92, 8.22, 3.32], [8.37, 4.24, 7.63], [2.24, 2.1, 1.27], [9.87, 2.57, 8.64], [5.47, 1.78, 2.72], [8.68, 6.45, 0.29], [5.79, 1.36, 5.02], [2.56, 9.61, 0.84], [5.11, 2.27, 7.09], [7.27, 2.61, 6.37], [9.66, 5.7, 2.49], [10.89, 2.72, 0.07]], "O": [[5.0, 9.13, 4.31], [3.99, 9.89, 8.57], [1.34, 6.25, 9.72], [3.82, 5.12, 3.29], [3.36, 2.49, 0.59], [2.97, 7.51, 8.04], [8.85, 10.01, 10.53], [3.7, 7.69, 3.01], [3.63, 4.2, 5.43], [9.07, 3.72, 8.67], [0.41, 10.61, 10.23], [1.09, 5.83, 4.88], [4.75, 6.2, 1.12], [7.58, 1.38, 10.84], [10.44, 4.71, 3.01], [10.7, 8.33, 0.58], [9.64, 2.93, 0.54], [4.75, 1.2, 10.04], [9.55, 6.24, 5.57], [4.83, 1.46, 6.01], [10.26, 10.61, 1.8], [1.96, 3.75, 3.74], [1.4, 10.9, 4.1], [9.63, 5.86, 1.12], [8.5, 8.9, 7.46], [8.96, 6.59, 3.25], [2.0, 6.14, 1.67], [6.84, 8.15, 8.85], [7.39, 6.71, 0.64], [9.07, 6.73, 9.9], [7.95, 9.95, 3.46], [7.24, 3.64, 1.23], [8.24, 3.54, 6.45], [7.81, 5.5, 7.71], [10.76, 3.48, 5.33], [0.14, 2.61, 9.6], [7.9, 7.77, 5.0], [2.49, 8.37, 0.25], [3.12, 10.61, 0.14], [5.42, 0.93, 3.78], [6.41, 2.52, 7.45], [1.76, 2.7, 6.51], [10.57, 2.26, 7.38], [6.57, 5.29, 2.74], [9.7, 10.7, 5.03], [2.34, 0.95, 8.83], [7.06, 1.87, 5.23], [0.52, 6.74, 7.33], [2.52, 9.45, 6.31], [5.73, 3.11, 3.0], [6.55, 10.07, 5.83], [8.4, 1.69, 2.51], [0.36, 10.57, 7.27], [4.94, 8.52, 6.6], [2.06, 9.8, 2.1], [1.01, 2.59, 0.94], [2.33, 1.25, 2.34], [2.42, 4.95, 7.68], [6.06, 7.87, 2.65], [7.16, 10.56, 8.71], [0.17, 8.34, 5.23], [4.12, 2.97, 7.7], [5.28, 1.34, 1.45], [9.3, 1.21, 8.91]], "Si": [[3.57, 0.19, 9.56], [0.57, 4.42, 4.21], [3.57, 8.86, 7.39], [3.51, 6.27, 2.21], [0.16, 6.82, 5.76], [8.23, 2.37, 1.05], [6.23, 6.53, 1.75], [10.29, 9.87, 0.36], [8.18, 0.37, 9.75], [2.98, 3.71, 6.83], [1.85, 6.36, 8.2]], "Ti": [[0.57, 0.71, 8.7], [8.2, 9.54, 5.28], [0.92, 9.97, 5.62], [1.2, 7.15, 0.37], [8.24, 7.12, 8.35], [9.24, 0.21, 3.22]]}}, "density": {"method": "The volume that VASP's r²SCAN+rVV10 gave after the learned potential's quench.", "known_error": "It was 4% from the measured density (root mean square) in 45 oxide glasses and dense films.", "g_per_cm3": 2.35}, "thermal_conductivity": {"method": "Calculated by the harmonic theory of Allen and Feldman, in r²SCAN+rVV10 without spin, by our plane-wave PAW DFT code. That relaxed the cell's atoms again at its volume, to 0.003 eV/Å, and found its force constants by perturbation theory, at 500 eV and Γ. They were interpolated to 4×4×4 wavevectors, with the long-ranged forces of the Born charges. A mode's diffusivity sums its couplings to the others by the heat flux, and we gave that sum's delta function a Gaussian's standard deviation of 1.7 meV, which is four spacings of the lower half of the modes. The modes have Bose–Einstein statistics, and the structure is frozen at every temperature. Anharmonicity, the long free paths of sound waves, any electrons' heat and a film's interfaces are left out.", "known_error": "It usually reads low, and it failed its check on films. For about 55 bulk oxide glasses at room temperature, it gave a median 0.8 of the measured value, and 0.65 to 1.1 for eight in ten. About a quarter of those were measured as diffusivities, which we multiplied by our own heat capacities. For 19 oxide and nitride films the median was 0.8 too, but that range was 0.5 to 1.6, and it predicted the changes between one laboratory's films no better than assuming none. In–Zn and In–Ga–Zn oxides read 0.45 to 0.75, and no oxide of Hf or Zr could be checked. Other temperatures are nearly unchecked, and the cold values can be much lower still, as Si₃N₄'s was at 100 K.", "cautions": ["Some of these results are doubtful; see the notes after them."], "at_300_k_w_per_m_k": 0.631, "along_x_y_and_z_at_300_k_w_per_m_k": [0.566, 0.543, 0.785], "by_temperature_w_per_m_k": {"100 K": 0.337, "150 K": 0.442, "200 K": 0.52, "250 K": 0.581, "300 K": 0.631, "400 K": 0.708, "500 K": 0.763, "600 K": 0.802}, "notes_on_the_results": {"cautions": ["In this cell, some interpolated modes away from Γ are imaginary, and are left out."]}}, "dielectric_response": {"method": "Perturbation theory in r²SCAN+rVV10 by our DFT code, on a shifted 2×2×2 mesh, with the ions' part from the harmonic modes at Γ. One soft mode can dominate that part in a cell.", "known_error": "These weren't themselves checked against measurements. In 356 oxide cells both constants were a median 2% above those of a method in VASP, whose static constant erred by about 25% against measured oxides. That one was 1.6 to 1.8 times too high for five of nine films with much La or Zr, and only 0.4 to 0.6 of the four highest measured constants, those of Nb₂O₅, SrTa₂O₆, LaLuO₃ and a bismuth borate.", "electronic_dielectric_constant": 2.57, "static_dielectric_constant": 5.14, "mean_born_charges_e": {"B": 2.36, "O": -1.69, "Si": 3.4, "Ti": 3.92}}, "run_times": ["r²SCAN+rVV10 relaxation, perturbation theory with a field and Allen–Feldman sums in our DFT code (101 atoms): 402 s on 16 vCPUs (AMD EPYC)."]}